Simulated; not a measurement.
{"formula": "SrTm2O4", "space_group": "Pnma", "property": "surface energy and band edges", "of": {"face": "(1 0 0)", "termination": "half a plane of Sr, with O at 0.40 Å beneath it as cut"}, "method": {"name": "r²SCAN on a slab, with HSE06 for the band edges that are marked so", "program": "our DFT code", "known_error": "In our tests on ten faces, ionisation energies were on average 0.4 eV off in HSE06 and 0.8 in r²SCAN, and up to 1.1 and 1.7 too low (MgO), and seven faces' affinities 0.3 and 0.4 eV off on average, and up to 0.9 and 1.2; the surface energy is untested."}, "notes": ["The band edges are the crystal's own, and leave out the face's states in the gap.", "The cut leaves half of one plane on each side, and a face that ends in a whole plane can have very different values.", "The cut breaks 20.4 Sr–O (2.58 to 2.82 Å) and 5.1 Tm–O (2.23 Å) bonds per nm², for the two new faces together.", "The band edges leave out the 4f levels of Tm, which may really lie in the gap and set the ionisation energy or the affinity.", "The slab is bare and stoichiometric. A learned potential (PET-OMat) chose its cut and starting positions, from which r²SCAN relaxed it, with its middle held. A reconstruction may have been missed.", "The remaining notes are on the crystal's structure and ground state.", "Tm is calculated as trivalent, with its 4f electrons held in the core, so their moment and levels are left out. Its PAW file is pslibrary's, regenerated with an added f projector that was set by agreement with VASP.", "Tm's empty 4f level may really lie below the conduction band, and narrow the gap.", "The gap in r²SCAN is usually too narrow, unless a real 4f level lies inside it."], "caution": "Some of these results are doubtful; see the notes after them.", "structure": {"cell": {"a": 9.966, "b": 3.344, "c": 11.744}, "sites": [["Sr", "4c", 0.2467, 0.25, 0.1504], ["Tm", "4c", 0.0745, 0.25, 0.388], ["Tm", "4c", 0.0781, 0.25, 0.8907], ["O", "4c", 0.0747, 0.25, 0.5764], ["O", "4c", 0.2898, 0.25, 0.8296], ["O", "4c", 0.3773, 0.25, 0.5201], ["O", "4c", 0.4827, 0.25, 0.2834]], "relaxed_in": "r²SCAN", "starting_structure": "a measured one from the Crystallography Open Database", "slab": {"atoms": 168, "thickness_A": 29.9, "surface_cell": {"a": 6.69, "b": 11.74, "gamma": 90.0}}}, "values": {"surface_energy_J_per_m2": 1.26, "ionisation_energy_eV": 3.64, "electron_affinity_eV": -0.74, "ionisation_energy_hse06_eV": 4.28, "electron_affinity_hse06_eV": -1.11, "gap_at_face_eV": 2.6, "filled_surface_states_above_valence_top_eV": 0.21, "empty_surface_states_below_conduction_bottom_eV": 1.57, "tensile_surface_stress_averaged_over_directions_N_per_m": 0.2, "outer_atoms_move_out_from_slab_middle_A": {"Sr": {"least": -0.2, "greatest": -0.09}}}, "ground_state": {"method": "r²SCAN", "program": "our DFT code", "energy_above_hull_meV_per_atom": 0, "magnetic_order_without_4f_moments": "none"}, "notes_on_the_results": {"notes": ["Relaxing forms new Sr–O bonds of 2.37 Å in place of severed ones.", "The lowest of the face's empty states lies only 0.83 eV under the vacuum level, and so may reach well outside the face.", "Another cut of this face gives 1.28 J/m²."]}, "run_times": {"this_property": ["The learned potential PET-OMat, first guess at the structure, which DFT may not use (28 atoms): 8 s on 4 vCPUs (Intel Xeon).", "The learned potential PET-OMat, screening and relaxations of candidate slabs, 4 runs: from 2.2 min (at most 128 atoms, 1 face) to 11 min (at most 128 atoms, 13 faces) on 16 vCPUs (AMD EPYC), summing to 20 min.", "Our DFT code, r²SCAN relaxation in a fixed cell, 7 runs (cell with vacuum): from 26 s (28 atoms, 10 k-points, 6 steps) to 5.8 min (168 atoms, 6 k-points, 6 steps) on 16 vCPUs, summing to 17 min.", "Our DFT code, r²SCAN single point, 6 runs: from 20 s (28 atoms, 36 k-points) to 43 s (56 atoms, 8 k-points, cell with vacuum) on 4 vCPUs (AMD EPYC), summing to 2.8 min.", "Our DFT code, r²SCAN single point, 11 runs: from 15 s (56 atoms, 18 k-points) to 6.5 min (84 atoms, 68 k-points, cell with vacuum) on 16 vCPUs, summing to 14 min.", "Our DFT code, r²SCAN single point with band energies, 3 runs (cell with vacuum): from 46 s (56 atoms, 18 k-points, bands at 23 k-points) to 5.5 min (168 atoms, 6 k-points, bands at 14 k-points) on 16 vCPUs (AMD EPYC), summing to 8.5 min.", "Our DFT code, r²SCAN single point with band energies, 2 runs (28 atoms, bands at 1 k-point): 14 s (12 k-points) and 15 s (24 k-points) on 4 vCPUs.", "Our DFT code, HSE06 single point, 3 runs: from 76 s (28 atoms, 12 k-points) to 39 min (56 atoms, 8 k-points, cell with vacuum) on 16 vCPUs, summing to 43 min.", "Our DFT code, HSE06 single point (112 atoms, 4 k-points, cell with vacuum): 64 min on 32 vCPUs (AMD EPYC).", "Together these used 62 vCPU-hours.", "These runs were for 5 cuts of its faces together."]}}